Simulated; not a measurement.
{"formula": "Y2FeRh2Ir2B4", "space_group": "Fmmm", "property": "electric field gradients and quadrupole couplings", "method": {"name": "r²SCAN", "program": "dft", "known_error": "These runs use's own PAW data, which differ from the ground state's."}, "notes": ["The gradients are for atoms at rest. Vzz is the tensor's principal value of largest size. A coupling is the size of eQVzz/h, for the isotope's tabulated quadrupole moment Q (Stone, IAEA, INDC(NDS)-0833, 2021).", "Spin–orbit coupling is left out, which can move the gradients at and beside Ir. In our tests it moved some heavy elements' by next to nothing, and Bi's in Bi₂Se₃ by over half.", "The remaining notes are on the crystal's structure and ground state.", "r²SCAN puts the magnetic metals Cr, Fe and Co too low in energy beside many of their compounds, so one that has been made can seem unstable, most of all where that element is among its competing phases."], "caution": "Some of these results are doubtful; see the notes after them.", "values": {"sites": {"Y": {"Vzz_1e21_V_per_m2": 8.39, "asymmetry": 0.96}, "Fe": {"Vzz_1e21_V_per_m2": -4.08, "asymmetry": 0.3}, "Rh": {"Vzz_1e21_V_per_m2": -4.73, "asymmetry": 0.57}, "Ir": {"Vzz_1e21_V_per_m2": 25.7, "asymmetry": 0.71, "Vzz_axis": "along b", "isotope": "191Ir", "quadrupole_coupling_size_MHz": 507, "highest_NQR_line_MHz": 274}, "B": {"Vzz_1e21_V_per_m2": 0.99, "asymmetry": 0.8, "isotope": "11B", "quadrupole_coupling_size_MHz": 0.971, "highest_NQR_line_MHz": 0.535}}}, "structure": {"cell": {"a": 5.402, "b": 9.416, "c": 11.299}, "sites": [["Y", "8i", 0, 0, 0.362], ["Fe", "4a", 0, 0, 0], ["Rh", "8e", 0.25, 0.25, 0], ["Ir", "8f", 0.25, 0.25, 0.25], ["B", "16m", 0, 0.1467, 0.1305]], "relaxed_in": "r²SCAN", "starting_structure": "a calculated one from the Open Quantum Materials Database"}, "ground_state": {"method": "r²SCAN", "program": "dft", "energy_above_hull_meV_per_atom": 46, "magnetic_order": "none"}, "notes_on_the_results": {"notes": ["By Löwdin's projections in the DFT code, Ir's d orbitals hold 7.85 electrons, and dxy + dx²−y² − (dxz + dyz)/2 − dz² is −0.25, with z along the axis of Vzz. These counts move charge from anions to cations, so they compare only between sites with like neighbours, and to about 0.03 electron. A positive imbalance makes Vzz more positive, but uneven p orbitals, which aren't counted, often outweigh it.", "The gradient at Ir is less sure than the known error says.", "At Y, Fe, Rh and B, a coarser mesh of k-points may change the gradient by up to a quarter, or by 0.04 × 10²¹ V/m² where it is small.", "Where the asymmetry is near 1, Vzz's sign and axis say little."]}, "run_times": {"this_property": ["r²SCAN single point with electric field gradients (11 atoms, 1,372 k-points): 2.0 min on 4 vCPUs (Intel Xeon).", "r²SCAN single point with electric field gradients on a coarser k-mesh as a check (11 atoms, 9×9×9 k-mesh): 50 s on 4 vCPUs (Intel Xeon).", "r²SCAN single point (11 atoms, 9×9×9 k-mesh): 13 s on 16 vCPUs (AMD EPYC).", "Together these used 15 vCPU-minutes."]}}